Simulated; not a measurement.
{"formula": "BaMnO3", "space_group": "P6_3/mmc", "property": "the electronic and static permittivities, Born charges and optical vibrations at Γ", "method": {"name": "the dielectric response, starting from the crystal as relaxed in HSE06", "program": "our DFT code", "as_run": ["Our DFT code calculated the response to a field and the vibrations at Γ by perturbation theory in HSE06, for the relaxed crystal, in its magnetic order and averaged over that order's domains. The force constants come from a coarser k-mesh than usual, on which soft polar vibrations come out too soft."], "in_general": "Perturbation theory gives the electronic permittivity and, except in most magnets, the Born charges. Where it can't take the ground state's functional, another stands in. Harmonic vibrations give the ions' part. Against measurements, r²SCAN's electronic permittivity was typically 5% off (HSE06's 2%), at worst 31% high or 66% low, and the top frequency 3%. Across 120 crystals, r²SCAN's static permittivity was typically 4% off below 20, and 21% above. Our DFT code gives the electrons' response and force constants. A repeat uses VASP. Our own scripts take slopes where runs give only forces or Berry phases, impose symmetry and sum rules, find the modes, and apply Gonze and Lee's formulas."}, "caution": "Some of these results are doubtful; see the notes after them.", "structure": {"cell": {"a": 5.711, "c": 4.824}, "sites": [["Ba", "2c", "1/3", "2/3", 0.25], ["Mn", "2a", 0, 0, 0], ["O", "6h", 0.853, 0.706, 0.25]], "relaxed_in": "HSE06", "starting_structure": "a calculated one from the Materials Project"}, "values": {"electronic_permittivity": null, "static_permittivity": null, "refractive_index": null, "birefringence": null, "lowest_optical_vibration_at_Γ_in_cm⁻¹": null, "highest_vibration_at_Γ_without_the_longitudinal_shift_in_cm⁻¹": null, "highest_vibration_at_Γ_with_the_longitudinal_shift_in_cm⁻¹": null}, "notes_on_the_results": {"notes": ["Our DFT code calculated the response to a field and the vibrations at Γ by perturbation theory in HSE06, for the relaxed crystal, in its magnetic order and averaged over that order's domains. The force constants come from a coarser k-mesh than usual, on which soft polar vibrations come out too soft.", "This tool's values are printed only as calculated, and are too unsure to count as results. It has a soft vibration that may be polar, which may need a finer k-mesh than is used for a cell of this size.", "Electronic permittivity ε∞, with the ions held: 3.79 in the plane of a and b and 5.87 along c, with a mean of 4.49. Well below the gap and above the vibrations, the mean gives a refractive index of 2.118, and the birefringence is 0.476, with the higher index for a field along c.", "Born charges in e, as means over directions: Ba +2.98 (principal values +2.61, +3.17 and +3.17), Mn +3.51 (principal values +2.02, +2.02 and +6.51), O −2.17 (principal values −3.04, −2.19 and −1.27).", "The static permittivity is too unsure to count as a result. A polar vibration, at 23i cm⁻¹, is too near zero to tell whether the crystal would distort, since for such a vibration a real frequency under 58 cm⁻¹ can't be told from an imaginary one. From the electrons and the real vibrations alone, the static permittivity would be 13.8 in the plane of a and b and 18.4 along c, with a mean of 15.3.", "Optical vibrations at Γ, without the longitudinal shift, run from 23i to 688 cm⁻¹, and number 27. The lowest one's kinetic energy is 43% Ba, 29% O and 28% Mn, and the highest one's 100% O. With the field that a long polar wave brings, the highest frequency in any direction is 705 cm⁻¹, and that vibration's kinetic energy is 67% O and 33% Mn."], "on_the_method": {"caveats": ["This tool's values are printed only as calculated, and are too unsure to count as results. It has a soft vibration that may be polar, which may need a finer k-mesh than is used for a cell of this size.", "The static permittivity is too unsure to count as a result. A polar vibration, at 23i cm⁻¹, is too near zero to tell whether the crystal would distort, since for such a vibration a real frequency under 58 cm⁻¹ can't be told from an imaginary one."]}}, "run_times": {"this_calculation": ["Our DFT code, HSE06 DFPT Γ-point phonons with their ground state (20 atoms, 18 k-points, spin-polarised): 30 min on 32 vCPUs (AMD EPYC).", "Our DFT code, HSE06 single point (20 atoms, 18 k-points, spin-polarised): 30 s on 16 vCPUs (Intel Xeon).", "Our DFT code, HSE06 DFPT permittivity and Born charges with their ground state, 2 runs (20 atoms, spin-polarised): 9.4 min (18 k-points) and 29 min (64 k-points) on 32 vCPUs.", "Together these used 36 vCPU-hours."]}}